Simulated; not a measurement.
{"subject": "A step of wet etching: the Si–Ge bond of Si(GeH₃)₃–GeH₃, attacked in water by H₂O₂ with F⁻, as an oxidant, with 3 further water molecules", "context": "The cluster is a free molecule that stands for one site of SiGe, with no lattice to hold it. The etchant is met in buffered HF with H₂O₂. Clusters and etchants are crossed systematically, so this needn't be a workable etch, and one step's rate isn't a film's etch rate.", "cluster_smiles": "[GeH3][Si:1]([GeH3])([GeH3])[GeH3:2]", "etchant_smiles": "[OH:3][OH:4].[F-]", "numbered_atoms": "1 is the centre, 2 leaves it, and 3 or an atom like it attacks, and parts from 4. Protons on N, O, S and halogens are free to move, so the names are of the starting forms.", "total_charge": -1, "method": {"search": "A learned potential (OrbMol-v2), with a correction for the solvent that we fitted to DFT, searched at random for the complexes, intermediates and saddles, with protons passing directly or by way of the other molecules. It kept only paths on which the named etchant breaks the named bond, though a water may bind the centre too, and which leave the cluster's other bonds whole. So an attack by another of the molecules, on another bond or on a capping group may be faster. Most of that search ran on a quicker network that we taught to copy the potential, which then refined the lowest. All structures are closed shells, so no path by way of radicals, or of the solid's own electrons and holes, was searched.", "structures_and_vibrations": "B3LYP-D4 in PySCF, in a C-PCM continuum of water with SMD's radii (but at least 2 Å for metals), then converged the lowest candidates, followed each saddle downhill to both its ends by relaxations in short steps, and gave the vibrations, by differences of its forces. Its basis is def2-SVP on H to F, and def2-TZVP on heavier atoms without the main groups' f functions, with diffuse functions on N, chalcogens and halogens. Every structure, vibration and energy here is from DFT or beyond. ", "energies": "Final energies are single points by PySCF, in the def2-TZVPD basis with density fitting, in SMD's continuum of water at 25 °C, with SMD18's radii for Br and I and at least 2 Å for each metal. Elements past Kr have def2's scalar-relativistic core potentials, and there is no other relativity, no spin–orbit coupling and no counterpoise correction. The second continuum is C-PCM, with 1.2 times the van der Waals radii (1.32 Å for H, and at least 2.4 Å for metals) and no surface tensions. The values in a vacuum are on the same structures. There most ions with two or more negative charges don't bind their last electrons, which only the basis holds in. CCSD(T) is a composite estimate of its basis limit in a vacuum, with ωB97M-V's solvation energy added: Hartree–Fock in quadruple zeta, MP2's correlation extrapolated from triple and quadruple zeta (both by PySCF), and Psi4's DLPNO-CCSD(T) less its local MP2 in triple zeta, with its normal cut-offs, but for a tight one on pairs and looser ones on triples. The bases are jun-cc-pV(n+d)Z for H, B to F and Al to Cl, cc-pwCVnZ for the d block, and aug-cc-pwCVnZ less its highest diffuse shell for the heavier p block, with core potentials from Cu on. The d block's outer cores and the heavier p block's d shells are correlated, and other cores are frozen. On 14 small reactions of ours, the local approximation was 0.014 eV (0.6% of their mean size) from canonical CCSD(T) on average, and at most 0.04 eV (3%), and bound every complex a little too weakly.", "charges_and_bond_orders": "Charges, Wiberg's bond orders (both in intrinsic atomic orbitals) and frontier levels are ωB97M-V's in SMD. Atoms are numbered by their lines in that point's own structure, and angles are in degrees.", "free_energies": "A free energy adds to each method's energy the zero-point and thermal terms of a rigid rotor and harmonic oscillator, with Grimme's free-rotor entropy for soft modes, at 1 mol/L. Each state is the lowest arrangement that was found for it, with no symmetry number or entropy of conformers, so values are for one bond. Changes of conformer and of hydrogen bonds, the moves of protons away from an intermediate's centre or within the reactants' and products' complexes, and a metal's uptake of water are all taken to be fast.", "barriers_and_rates": "The barrier is the largest rise in free energy along the path, from the separate reactants, their complex, or any intermediate that is reached before that rise's top. B3LYP-D4, with estimated thermal terms, judges which minima off the path are so reached. But where such a minimum seemed deep enough to raise the barrier, and its way in lay within about 30 kJ/mol of that top, ωB97M-V at 25 °C settles it for all methods. Every method's barrier is along the path that is lowest by ωB97M-V, which needn't be its own lowest. Rates are Eyring's, with no tunnelling or recrossing. The continuum is that of pure water at 25 °C at every temperature, which is a rough stand-in for a hot or concentrated bath, and its own entropy is counted in the energy. Bringing molecules together costs a gas's entropy here, so a barrier from the separate reactants probably grows too fast with temperature, by roughly 15 kJ/mol in 100 K, and these rates give no reliable activation energy."}, "known_errors": "These calculations missed their check against measurements, in every method. On 31 measured rates of molecules in water, ωB97M-V's barriers are 13 kJ/mol (17%) off on average, which is over a hundredfold in rate. It orders 49 of 53 clearly different pairs of molecules' rates rightly, but its differences are about as far off as the measured ones are large. Against 19 etch rates of Si, Ge and their compounds, each taken as one site's barrier, it's 27 kJ/mol (30%) off, and orders only 16 of 21 clear pairs rightly, so it doesn't predict selectivities. Its 22 activation energies are 30 kJ/mol (51%) too low on average. No molecule tested an oxidation, fluoride's attack on Si, or any bond of Si or Ge but Si–O, and nothing tested HfO₂, ZrO₂, a low-k film or any III–V compound but AlN. For bonds of Ge, ωB97M-V rightly makes SiGe slower than Si in TMAH, but with a barrier 40 kJ/mol (46%) too high. That of Ge in H₂O₂ is 57 (83%) too high, which wrongly makes it slower than Si there, though it really etches far faster. In our oxidations by peroxides, ωB97M-V is on average 14 kJ/mol (about 12% of the barrier) above CCSD(T) at 100 highest saddles whose O–O is over 1.7 Å, by up to 49, but on average level with it at 292 shorter ones. So a barrier with a long O–O is probably too high, and its choice between two mechanisms with unlike O–O lengths is unreliable. The products' complex is the lowest oxidised form that was found, which may lie further steps beyond the last saddle. In our own tests, three new searches in place of the one, with an earlier and less thorough way of following them up, moved 102 barriers by 4 kJ/mol (6%) on average, 13 of them by over 10, and by at most 26. Converging and vibrating the structures again in a triple-zeta basis on every atom moved 21 smaller cases' barriers by 1.2 kJ/mol (1.4%) on average, and by at most 4. The forces leave out the grid's response. Adding it, on a finer grid, moved 34 structures' free energies by 0.3 kJ/mol on average (0.4% of a typical barrier), and by at most 3.", "separate_reactants": {"about": "The zero of every level is the cluster alone at 1 mol/L, and the etchant together with its waters at 1 mol/L, each in the continuum. That leaves out the coming together of F⁻ and H₂O₂ from a dilute bath, whose free energy is −6 kJ/mol by ωB97M-V at 1 mol/L, from three waters round each. The etchant's waters are arranged as in a further search, for forms with fewer hydrogen bonds, whose softer vibrations lower the free energy. ", "cluster": {"centre": "Si2", "centre's_charge": -0.01, "centre's_neighbours": [{"atoms": "Si2–Ge5", "group": "GeH₃, which leaves", "length_ang": 2.39, "bond_order": 0.99, "charge": 0.26}, {"atoms": "Si2–Ge1", "group": "GeH₃", "length_ang": 2.391, "bond_order": 0.99, "charge": 0.26, "angle_from_the_leaving_atom": 110}, {"atoms": "Si2–Ge3", "group": "GeH₃", "length_ang": 2.39, "bond_order": 0.99, "charge": 0.26, "angle_from_the_leaving_atom": 110}, {"atoms": "Si2–Ge4", "group": "GeH₃", "length_ang": 2.39, "bond_order": 0.99, "charge": 0.26, "angle_from_the_leaving_atom": 109}], "highest_filled_eV": -9.429, "lowest_empty_eV": 1.187}, "etchant_with_its_waters": {"molecules": "H₂O₂ + F⁻ + 3 H₂O", "highest_filled_eV": -10.671, "imaginary_modes_counted_as_real_per_cm": ["10i"]}}, "mechanism": "oxidation in several steps", "lowest_path_found": [{"point": "the reactants' complex", "molecules": "Ge₄SiH₁₂ + H₂O₂ + F⁻ + 3 H₂O", "free_energy_at_25_C_kJ_per_mol": {"ωB97M-V": 39.3, "PBE0-D3(BJ)": 36.9, "r²SCAN-D4": 35.5, "LC-ωPBE-D3(BJ)": 40.9, "ωB97M-V in C-PCM": 46.8}, "energy_without_thermal_terms_by_ωB97M-V_kJ_per_mol": -35.0, "centre": "Si2", "centre's_charge": -0.02, "centre's_neighbours": [{"atoms": "Si2–Ge5", "group": "GeH₃, which leaves", "length_ang": 2.392, "bond_order": 0.99, "charge": 0.26}, {"atoms": "Si2–Ge1", "group": "GeH₃", "length_ang": 2.391, "bond_order": 0.99, "charge": 0.25, "angle_from_the_leaving_atom": 109}, {"atoms": "Si2–Ge3", "group": "GeH₃", "length_ang": 2.391, "bond_order": 0.99, "charge": 0.25, "angle_from_the_leaving_atom": 113}, {"atoms": "Si2–Ge4", "group": "GeH₃", "length_ang": 2.391, "bond_order": 0.99, "charge": 0.26, "angle_from_the_leaving_atom": 108}]}, {"point": "saddle 1", "what": "Between the two ends of its descents, Si2–O6 forms, H24 moves from O6 to O11 and H30 moves from O11 to F8.", "unstable_mode_per_cm": "107i", "that_mode_mostly_changes": ["Si2–O6", "O6–H24"], "free_energy_at_25_C_kJ_per_mol": {"ωB97M-V": 103.4, "PBE0-D3(BJ)": 103.0, "r²SCAN-D4": 90.8, "LC-ωPBE-D3(BJ)": 114.9, "ωB97M-V in C-PCM": 89.2}, "energy_without_thermal_terms_by_ωB97M-V_kJ_per_mol": 28.8, "centre": "Si2", "centre's_charge": 0.18, "centre's_neighbours": [{"atoms": "Si2–Ge5", "group": "GeH₃, which leaves", "length_ang": 2.392, "bond_order": 0.97, "charge": 0.24}, {"atoms": "Si2–Ge1", "group": "GeH₃", "length_ang": 2.391, "bond_order": 0.96, "charge": 0.23, "angle_from_the_leaving_atom": 119}, {"atoms": "Si2–Ge3", "group": "GeH₃", "length_ang": 2.476, "bond_order": 0.84, "charge": 0.09, "angle_from_the_leaving_atom": 96}, {"atoms": "Si2–Ge4", "group": "GeH₃", "length_ang": 2.393, "bond_order": 0.97, "charge": 0.24, "angle_from_the_leaving_atom": 118}, {"atoms": "Si2–O6", "group": "O(O)", "length_ang": 2.27, "bond_order": 0.17, "charge": -0.52, "hydrogen_bonds_accepted": 2, "angle_from_the_leaving_atom": 85}], "other_changing_bonds": [{"atoms": "O6–H24", "length_ang": 1.457, "bond_order": 0.23}, {"atoms": "F8–H30", "length_ang": 1.071, "bond_order": 0.48}, {"atoms": "O11–H24", "length_ang": 1.053, "bond_order": 0.62}, {"atoms": "O11–H30", "length_ang": 1.301, "bond_order": 0.35}]}, {"point": "intermediate 1", "what": "an adduct", "molecules": "Ge₄SiH₁₃O₂⁻ + HF + 3 H₂O", "free_energy_at_25_C_kJ_per_mol": {"ωB97M-V": 94.6, "PBE0-D3(BJ)": 95.4, "r²SCAN-D4": 82.6, "LC-ωPBE-D3(BJ)": 111.7, "ωB97M-V in C-PCM": 77.9}, "energy_without_thermal_terms_by_ωB97M-V_kJ_per_mol": 20.8, "centre": "Si2", "centre's_charge": 0.33, "centre's_neighbours": [{"atoms": "Si2–Ge5", "group": "GeH₃, which leaves", "length_ang": 2.575, "bond_order": 0.7, "charge": -0.02}, {"atoms": "Si2–Ge1", "group": "GeH₃", "length_ang": 2.4, "bond_order": 0.94, "charge": 0.21, "angle_from_the_leaving_atom": 90}, {"atoms": "Si2–Ge3", "group": "GeH₃", "length_ang": 2.396, "bond_order": 0.95, "charge": 0.2, "angle_from_the_leaving_atom": 90}, {"atoms": "Si2–Ge4", "group": "GeH₃", "length_ang": 2.406, "bond_order": 0.93, "charge": 0.2, "angle_from_the_leaving_atom": 90}, {"atoms": "Si2–O6", "group": "O(O)", "length_ang": 1.925, "bond_order": 0.35, "charge": -0.52, "hydrogen_bonds_accepted": 2, "angle_from_the_leaving_atom": 175}]}, {"point": "saddle 2", "what": "Between the two ends of its descents, Ge5–O7 forms, Si2–Ge5 breaks, O6–O7 breaks and H24 moves from F8 to O6.", "unstable_mode_per_cm": "542i", "that_mode_mostly_changes": ["O6–O7", "O6–H24", "Ge5–O7"], "free_energy_at_25_C_kJ_per_mol": {"ωB97M-V": 135.0, "PBE0-D3(BJ)": 122.3, "r²SCAN-D4": 85.4, "LC-ωPBE-D3(BJ)": 167.7, "ωB97M-V in C-PCM": 113.7}, "energy_without_thermal_terms_by_ωB97M-V_kJ_per_mol": 67.3, "centre": "Si2", "centre's_charge": 0.42, "centre's_neighbours": [{"atoms": "Si2–Ge5", "group": "GeH₃, which leaves", "length_ang": 2.506, "bond_order": 0.71, "charge": 0.21}, {"atoms": "Si2–Ge1", "group": "GeH₃", "length_ang": 2.408, "bond_order": 0.93, "charge": 0.18, "angle_from_the_leaving_atom": 129}, {"atoms": "Si2–Ge3", "group": "GeH₃", "length_ang": 2.399, "bond_order": 0.94, "charge": 0.19, "angle_from_the_leaving_atom": 117}, {"atoms": "Si2–Ge4", "group": "GeH₃", "length_ang": 2.518, "bond_order": 0.76, "charge": 0.05, "angle_from_the_leaving_atom": 87}, {"atoms": "Si2–O7", "group": "O(O)", "length_ang": 1.789, "bond_order": 0.48, "charge": -0.57, "hydrogen_bonds_accepted": 1, "angle_from_the_leaving_atom": 71}], "other_changing_bonds": [{"atoms": "Ge5–O7", "length_ang": 2.576, "bond_order": 0.17}, {"atoms": "O6–O7", "length_ang": 1.652, "bond_order": 0.77}, {"atoms": "O6–H24", "length_ang": 1.34, "bond_order": 0.31}, {"atoms": "F8–H24", "length_ang": 1.05, "bond_order": 0.51}]}, {"point": "the products' complex", "molecules": "Ge₄SiH₁₂O + F⁻ + 4 H₂O", "free_energy_at_25_C_kJ_per_mol": {"ωB97M-V": -370.4, "PBE0-D3(BJ)": -349.9, "r²SCAN-D4": -361.1, "LC-ωPBE-D3(BJ)": -362.2, "ωB97M-V in C-PCM": -357.6}, "energy_without_thermal_terms_by_ωB97M-V_kJ_per_mol": -435.7, "centre": "Si2", "centre's_charge": 0.6, "centre's_neighbours": [{"atoms": "Si2–Ge5", "group": "GeH₃(O), which leaves", "length_ang": 3.182, "bond_order": 0, "charge": 0.81}, {"atoms": "Si2–Ge1", "group": "GeH₃", "length_ang": 2.394, "bond_order": 0.96, "charge": 0.22}, {"atoms": "Si2–Ge3", "group": "GeH₃", "length_ang": 2.398, "bond_order": 0.95, "charge": 0.2}, {"atoms": "Si2–Ge4", "group": "GeH₃", "length_ang": 2.398, "bond_order": 0.95, "charge": 0.2}, {"atoms": "Si2–O7", "group": "O(Ge)", "length_ang": 1.671, "bond_order": 0.74, "charge": -0.93, "hydrogen_bonds_accepted": 2}], "imaginary_modes_counted_as_real_per_cm": ["14i", "4i"]}], "barrier": {"at_25_C_kJ_per_mol": {"ωB97M-V": 135.0, "PBE0-D3(BJ)": 122.3, "r²SCAN-D4": 90.8, "LC-ωPBE-D3(BJ)": 167.7, "ωB97M-V in C-PCM": 113.7}, "range_over_the_methods_kJ_per_mol": 76.9, "that_range_as_percent_of_ωB97M-V's_barrier": 57, "by_ωB97M-V_it_runs": "from the separate reactants to saddle 2", "its_parts_by_ωB97M-V_kJ_per_mol": {"energy_in_a_vacuum": -27.9, "the_continuum": 95.1, "zero_point_energy": 0.0, "thermal_enthalpy": -5.2, "minus_T_times_entropy": 73.0}, "the_same_rise_by_the_structures'_B3LYP-D4_kJ_per_mol": 122.7}, "rates": [{"celsius": 25, "barrier_by_ωB97M-V_kJ_per_mol": 135.0, "log10_of_the_rate_per_second_with_1_mol_per_L_of_etchant_with_its_parts_together": {"ωB97M-V": -10.9, "PBE0-D3(BJ)": -8.6, "r²SCAN-D4": -3.1, "LC-ωPBE-D3(BJ)": -16.6, "ωB97M-V in C-PCM": -7.1}}, {"celsius": 80, "barrier_by_ωB97M-V_kJ_per_mol": 147.6, "log10_of_the_rate_per_second_with_1_mol_per_L_of_etchant_with_its_parts_together": {"ωB97M-V": -9.0, "PBE0-D3(BJ)": -7.1, "r²SCAN-D4": -2.6, "LC-ωPBE-D3(BJ)": -13.8, "ωB97M-V in C-PCM": -5.8}}], "net_reaction": {"about": "That bond's reaction with the neutral reagent, between separate molecules in the continuum with no explicit water, each at 1 mol/L but for water, which is pure. The path's own products may differ from these, as by taking up water. Against eight measured equilibria, ωB97M-V's net reactions are 28 kJ/mol (109%) too favourable for the four in which HF replaces a borate's OH, and 6 (47%) off on average for the rest.", "smiles": "OO + [GeH3][Si]([GeH3])([GeH3])[GeH3] >> O + [GeH3][O][Si]([GeH3])([GeH3])[GeH3]", "free_energy_at_25_C_kJ_per_mol": {"ωB97M-V": -399.2, "PBE0-D3(BJ)": -377.5, "r²SCAN-D4": -389.2, "LC-ωPBE-D3(BJ)": -392.1, "CCSD(T)": -405.2, "ωB97M-V in C-PCM": -396.7}, "energy_without_thermal_terms_by_ωB97M-V_kJ_per_mol": -411.0}, "other_saddles_or_held_points": {"about": "These are the structures' own B3LYP-D4 energies, with no thermal terms, above the reactants' complex. None is on the paths above.", "list": [{"between": ["the reactants' complex", "the products' complex"], "is_a_saddle": true, "energy_kJ_per_mol": 98.6, "changing_bonds_ang": ["Si–Ge 2.52", "Ge–O 2.60", "O–O 1.70", "O–H 1.50", "F–H 0.99"]}]}, "starts_in_the_search": 7936, "series": ["Si–GeH₃, with H or GeH₃ on the centre, in which what changes is the number of GeH₃ groups on the centre", "Si–GeH₃, with OH or GeH₃ on the centre, in which what changes is the number of GeH₃ groups on the centre", "Si–GeH₃, with F or GeH₃ on the centre, in which what changes is the number of GeH₃ groups on the centre", "Si–GeH₃, with GeH₃ or OSiH₃ on the centre, in which what changes is the number of OSiH₃ groups on the centre", "Si(GeH₃)₃–GeH₃ with each etchant"], "structures_ang": {"the separate cluster": ["Ge 1.841 -1.456 0.457", "Si -0.002 -0.003 0.002", "Ge -2.052 -1.191 0.312", "Ge 0.139 0.776 -2.253", "Ge 0.071 1.870 1.486", "H 1.792 -1.970 1.913", "H 1.818 -2.680 -0.484", "H 3.182 -0.719 0.255", "H -2.167 -1.719 1.758", "H -2.137 -2.396 -0.649", "H -3.263 -0.273 0.038", "H 0.094 -0.407 -3.244", "H -1.035 1.722 -2.582", "H 1.457 1.546 -2.484", "H 1.375 2.672 1.290", "H -1.120 2.818 1.228", "H 0.008 1.409 2.958"], "the reactants' complex": ["Ge -0.525 -2.108 -1.767", "Si -1.097 0.204 -1.562", "Ge 0.859 1.481 -1.053", "Ge -1.959 0.961 -3.660", "Ge -2.816 0.454 0.083", "O -0.159 1.717 2.446", "O -0.672 0.827 3.461", "F 2.493 -1.244 2.263", "O 3.096 -1.858 -0.198", "O -0.053 -1.542 2.397", "O 2.459 1.260 2.828", "H -0.160 -2.719 -0.398", "H -1.711 -2.913 -2.343", "H 0.683 -2.297 -2.710", "H 1.705 1.649 -2.336", "H 1.737 0.788 0.003", "H 0.489 2.888 -0.540", "H -3.216 0.157 -4.059", "H -2.350 2.453 -3.594", "H -0.909 0.794 -4.780", "H -2.560 -0.423 1.323", "H -2.942 1.923 0.537", "H -4.172 0.027 -0.524", "H 0.831 1.628 2.563", "H -0.518 -0.076 3.055", "H 2.504 -1.317 -0.741", "H 2.866 -1.611 0.739", "H -0.375 -1.644 1.488", "H 0.944 -1.465 2.319", "H 3.001 1.720 2.170", "H 2.524 0.286 2.589"], "saddle 1": ["Ge 1.738 -1.868 0.048", "Si -0.566 -1.326 -0.295", "Ge -1.282 -3.628 -0.859", "Ge -1.244 -0.345 -2.370", "Ge -2.005 -1.062 1.597", "O 0.175 0.759 0.211", "O -0.924 1.712 0.107", "F 1.623 3.629 2.317", "O 2.047 1.729 -1.420", "O 0.727 3.924 -0.280", "O 1.115 1.318 2.469", "H 2.609 -0.749 0.657", "H 2.380 -2.273 -1.300", "H 1.850 -3.099 0.978", "H -0.539 -4.257 -2.077", "H -1.093 -4.669 0.285", "H -2.790 -3.747 -1.236", "H -0.405 0.868 -2.828", "H -2.723 0.109 -2.313", "H -1.163 -1.401 -3.502", "H -3.390 -0.529 1.157", "H -2.263 -2.426 2.284", "H -1.469 -0.102 2.682", "H 0.717 1.036 1.535", "H -0.443 2.561 -0.056", "H 1.356 1.282 -0.850", "H 1.755 1.566 -2.329", "H 1.092 3.931 0.630", "H 1.319 3.313 -0.773", "H 1.385 2.589 2.413", "H 0.411 1.156 3.116"], "intermediate 1": ["Ge 2.276 -1.188 -1.178", "Si 0.891 -0.554 0.676", "Ge -0.429 -2.206 1.804", "Ge 0.815 1.716 1.469", "Ge 2.847 -1.034 2.282", "O -0.550 -0.037 -0.491", "O -0.998 -1.139 -1.340", "F -4.130 1.217 -1.561", "O -2.826 0.853 0.425", "O -2.095 0.434 -3.307", "O 0.005 1.970 -2.284", "H 3.701 -0.601 -1.011", "H 2.460 -2.725 -1.240", "H 1.773 -0.739 -2.572", "H -0.571 -1.832 3.301", "H 0.265 -3.591 1.777", "H -1.865 -2.412 1.262", "H -0.348 2.603 0.954", "H 0.729 1.718 3.014", "H 2.129 2.448 1.105", "H 3.574 -2.405 2.059", "H 4.040 -0.019 2.225", "H 2.523 -1.078 3.815", "H -0.254 2.808 -1.872", "H -1.393 -0.644 -2.106", "H -2.644 1.688 0.884", "H -1.922 0.515 0.122", "H -1.418 1.125 -3.128", "H -2.883 0.737 -2.812", "H -3.580 1.082 -0.697", "H -0.120 1.293 -1.574"], "saddle 2": ["Ge -0.405 -2.656 1.039", "Si 0.842 -0.602 0.887", "Ge 2.927 -0.853 -0.271", "Ge 1.871 -0.913 3.163", "Ge 0.199 1.707 1.620", "O -0.280 -0.692 -1.820", "O -0.129 0.157 -0.411", "F -2.508 -1.546 -1.970", "O -2.419 2.701 -2.221", "O -0.249 1.504 -3.384", "O -2.841 0.734 -0.350", "H -1.817 -2.409 1.629", "H 0.283 -3.680 1.976", "H -0.623 -3.378 -0.313", "H 3.537 -2.257 -0.038", "H 3.979 0.159 0.251", "H 2.846 -0.649 -1.805", "H 2.838 -2.137 3.223", "H 2.719 0.276 3.709", "H 0.834 -1.191 4.295", "H 1.553 2.454 1.733", "H -0.360 1.576 3.062", "H -0.764 2.649 0.857", "H -1.530 -1.171 -1.891", "H -0.998 2.013 -2.979", "H -2.206 3.513 -1.736", "H -2.631 2.033 -1.519", "H -1.878 0.570 -0.220", "H 0.543 2.031 -3.201", "H -0.224 0.093 -2.435", "H -3.109 -0.039 -0.881"], "the products' complex": ["Ge 1.203 -2.039 -0.853", "Si 1.753 -0.222 0.605", "Ge 3.817 0.773 -0.102", "Ge 1.992 -1.048 2.844", "Ge 0.408 2.586 1.268", "O -2.555 -2.657 -2.345", "O 0.512 0.896 0.546", "F -3.080 -0.297 -1.346", "O -2.019 -0.391 1.087", "O -0.885 1.070 -1.967", "O -5.195 1.228 -1.413", "H 1.067 -1.581 -2.320", "H -0.115 -2.724 -0.434", "H 2.330 -3.091 -0.779", "H 3.697 1.372 -1.520", "H 4.932 -0.295 -0.123", "H 4.258 1.902 0.855", "H 2.478 0.052 3.813", "H 0.648 -1.589 3.378", "H 3.021 -2.198 2.879", "H 1.347 3.460 0.426", "H 0.867 2.455 2.726", "H -1.070 2.950 1.116", "H -1.710 -2.901 -1.938", "H -0.372 1.014 -1.138", "H -2.447 -0.372 0.197", "H -1.161 0.052 0.943", "H -4.380 0.658 -1.388", "H -1.715 0.570 -1.767", "H -2.759 -1.761 -1.966", "H -4.869 2.130 -1.285"]}, "run_times": ["search by a learned potential (OrbMol-v2) plus a model of solvation (31 atoms): 869 s on 32 vCPUs (AMD EPYC).", "convergence of saddles, with the descents to their ends, by B3LYP-D4 in C-PCM water, in PySCF, 3 runs (31 atoms): 1,393 to 2,592 s each on 16 vCPUs (AMD EPYC).", "relaxation of the lowest candidates by B3LYP-D4 in C-PCM water, in PySCF, 3 runs (31 atoms): 920 to 1,265 s each on 16 vCPUs (AMD EPYC, Intel Xeon).", "vibrations by B3LYP-D4 in C-PCM water, in PySCF, 5 runs (31 atoms): 1,318 to 2,477 s each on 32 vCPUs (AMD EPYC, Intel Xeon).", "def2-TZVPD single points in PySCF, in four functionals in SMD water, and in ωB97M-V also in C-PCM and a vacuum, 6 runs (31 atoms): 849 to 1,483 s each on 8 vCPUs (AMD EPYC, Intel Xeon).", "search by a learned potential (OrbMol-v2) plus a model of solvation, 3 runs (14 to 18 atoms): 27 to 355 s each on 16 vCPUs (AMD EPYC, Intel Xeon).", "relaxation of the lowest candidates by B3LYP-D4 in C-PCM water, in PySCF, 2 runs (17 to 18 atoms): 55 to 540 s each on 8 vCPUs (AMD EPYC, Intel Xeon).", "vibrations by B3LYP-D4 in C-PCM water, in PySCF, 2 runs (17 to 18 atoms): 313 to 345 s each on 16 vCPUs (AMD EPYC, Intel Xeon).", "relaxation of the lowest candidates by B3LYP-D4 in C-PCM water, in PySCF, 3 runs (3 to 14 atoms): 17 to 152 s each on 4 vCPUs (AMD EPYC).", "vibrations by B3LYP-D4 in C-PCM water, in PySCF, 3 runs (3 to 14 atoms): 7 to 247 s each on 4 vCPUs (AMD EPYC).", "search by a learned potential (OrbMol-v2) plus a model of solvation, 2 runs (3 to 4 atoms): 10 to 60 s each on 4 vCPUs (AMD EPYC).", "def2-TZVPD single points in PySCF, in four functionals in SMD water, and in ωB97M-V also in C-PCM and a vacuum, 5 runs (3 to 18 atoms): 18 to 467 s each on 4 vCPUs (AMD EPYC)."]}